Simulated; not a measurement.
{"formula": "Hf3Co2Zn", "space_group": "P4/mmm", "property": "magnetocrystalline anisotropy and orbital moments", "method": {"name": "r²SCAN with spin–orbit coupling, in the projected form, by second variation, summed by tetrahedra", "program": "dft", "known_error": "On 20 ferromagnetic metals in our tests, given their measured structures and orders, it had the measured easy direction for 16 and the anisotropy constant within a factor of two for 10, but another order can reverse its sign. r²SCAN has no unique form for spins that can tilt. On 60 random magnets with small cells, in the DFT code but with smearing, older PAW data and coarser k-meshes, the spin–orbit part in its multicollinear form, which we trust less, differed from the projected form's by a median of 21%, and had the other sign for 6. In the projected form, second variation came within 10% of self-consistent runs for 56 of the 58 of those that had both."}, "notes": ["With so heavy an element, second variation can be a third off a self-consistent result.", "The anisotropy is for 0 K, and includes the dipolar energy. We haven't tested the orbital moments against measurements.", "An element's sites are numbered as they come in the structure.", "The remaining notes are on the crystal's structure and ground state.", "r²SCAN puts the magnetic metals Cr, Fe and Co too low in energy beside many of their compounds, so one that has been made can seem unstable, most of all where that element is among its competing phases.", "r²SCAN can give a metal moments that are too large, or that the real one lacks, and can choose the wrong order."], "values": {"anisotropy_constant_MJ_per_m3": 2.55, "anisotropy_energy_meV_per_magnetic_atom": 0.79, "easy_axis": "c", "direction_is_clear_of_the_k_point_error": true, "orbital_moments_μB": {"spins along c": {"Hf1": -0.019, "Co": 0.071}, "spins along a": {"Hf1": -0.019, "Co": 0.071}}}, "structure": {"cell": {"a": 3.183, "c": 9.786}, "sites": [["Hf", "1a", 0, 0, 0], ["Hf", "2g", 0, 0, 0.3233], ["Co", "2h", 0.5, 0.5, 0.1644], ["Zn", "1d", 0.5, 0.5, 0.5]], "relaxed_in": "r²SCAN", "starting_structure": "a calculated one from the Alexandria database"}, "ground_state": {"method": "r²SCAN", "program": "dft", "energy_above_hull_meV_per_atom": 15, "magnetic_order": "antiferromagnetic"}, "notes_on_the_results": {"notes": ["In the calculated order, spins are parallel out to 6.37 Å, and opposed in all of the Co–Co pairs at 6.57 Å and in none at 7.12 Å. The real crystal's pattern can be another.", "Spin–orbit coupling is added to the collinear state by second variation. In r²SCAN the spin moments within atomic spheres are Hf1 ±0.20, Co ±1.50 μB.", "The easy axis is c. Spins at right angles to it, along a, cost 0.79 meV per magnetic atom more, so K = 2.55 MJ/m³, to within about 0.03 from the k-points and how they are summed.", "In meV per magnetic atom, the energy along a less that along c is made of +0.79 from spin–orbit coupling in second variation with smearing, +0.02 from removing the smearing and −0.01 from the dipolar fields between the atoms (without a sample's shape). Half the change in each element's spin–orbit energy is Hf +0.67, Co +0.00, Zn −0.02. That splits what two elements cause together equally between them, and would add up to the first part if second order were exact.", "Orbital moments are means over a site's atoms, projected on orthogonalised (Löwdin) atomic orbitals, in second variation, and positive where parallel to the atom's spin.", "The dipolar part is summed over the spin density of the run without spin–orbit coupling. It leaves out each atom's field on itself, taking an atom to be all the points that lie nearest to it.", "In its projected form, r²SCAN sees the spin density only along the direction that is being tested, so a tilt of the spins away from that direction has no exchange field.", "The finest k-mesh has 1,568 points. The directions' energies are summed on it by tetrahedra, which have no smearing but converge more slowly with the k-mesh. The density, the spin and orbital moments and the elements' shares have a Gaussian smearing of 0.1 eV. The PAW data and the cutoff, of 561 eV, are the defaults of the DFT code."]}, "run_times": {"this_property": ["r²SCAN single point (12 atoms, 196 k-points, spin-polarised): 37 s on 8 vCPUs (Intel Xeon).", "NumPy and SciPy, dipolar sum over the spin density: 7 s on 8 vCPUs (Intel Xeon).", "r²SCAN single point with force-theorem magnetic anisotropy, continued from the converged state, 2 runs (12 atoms, 196 k-points, spin-polarised): 2.8 min and 8.7 min (1,568-point k-mesh for the non-self-consistent bands) on 8 vCPUs (Intel Xeon).", "Together these used 98 vCPU-minutes."]}}